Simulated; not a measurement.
{"formula": "Mg5NiAg4", "space_group": "P4/mmm", "property": "optical response and colour of a metal", "method": {"name": "r²SCAN", "program": "dft", "known_error": "In our tests on 21 metals, its reflectance near 633 nm missed the measured one by 4 percentage points in the median, but by 19 to 28 in copper, TiN and AuAl₂, and in an earlier test by 38 in VN."}, "notes": ["The spectrum is that of independent particles, without local fields or spin–orbit coupling. The free electrons' damping isn't calculated, but taken as 0.1 eV. The transitions between bands are smeared by 0.1 eV, and their lifetimes, which would smooth peaks and dips, are left out.", "A reflectance is a flat surface's at normal incidence, and the colour is that of its mirror reflection in daylight. They and ε are means over polarisations. The film is free-standing and has that mean ε, and the sunlight is AM1.5G. The sphere is far smaller than the wavelength, and a value for a range is a mean over photon energy. The dip is the lowest clear local minimum from 390 to 750 nm, and its place is only rough.", "r²SCAN puts the filled d bands of Ag too high, so any transitions from them begin too low, in a true metal by some tenths of an eV.", "The lowest plasmon is taken as the first energy at which ε₁ rises through zero with an ε₂ under 2, or under 5 if that zero is sharp. The strongest peak of energy loss can lie far higher. Over 8 eV ε₁ often grazes zero, so the plasmon can be many eV wide, and another zero could have counted. Its energy hasn't been tested against measurement."], "structure": {"cell": {"a": 3.197, "c": 16.785}, "sites": [["Mg", "1a", 0, 0, 0], ["Mg", "2g", 0, 0, 0.2073], ["Mg", "2g", 0, 0, 0.4147], ["Ni", "1d", 0.5, 0.5, 0.5], ["Ag", "2h", 0.5, 0.5, 0.1031], ["Ag", "2h", 0.5, 0.5, 0.3122]], "relaxed_in": "r²SCAN", "starting_structure": "a calculated one from the Alexandria database"}, "values": {"unscreened_plasma_energy_of_free_electrons_eV": 7.45, "least_unscreened_plasma_energy_over_polarisations_eV": 7.0, "polarisation_of_plasmon_and_onset": "none, as they are those of the mean ε", "lowest_plasmon_eV": 8.92, "interband_onset_eV": null, "reflectance_percent": {"450 nm": 77, "550 nm": 68, "633 nm": 67, "650 nm": 67}, "permittivity_at_633_nm": {"ε1": -11, "ε2": 16}, "dip_in_reflectance": {"wavelength_nm": 610, "reflectance_percent": 66}, "interband_ε2": {"0.5 eV": 60, "0.75 eV": 30, "1 eV": 13, "1.25 eV": 10, "1.5 eV": 11, "2 eV": 16, "3 eV": 5.2, "5 eV": 2.8}, "plasmonic_quality_−ε1/ε2_at_633_nm": 0.7, "colour_CIELAB": {"L*": 87, "a*": 0, "b*": -6, "C*": 6}, "sunlight_absorbed_by_an_opaque_piece_percent": 21, "daylight_through_a_10_nm_film_percent": 23, "width_of_hyperbolic_range_eV": 0.0, "absorption_of_a_small_sphere_in_water_um2_per_um3": {"400 to 700 nm": 14, "700 to 1350 nm": 3.4}, "mean_interband_ε2_from_800_to_2500_nm": 21}, "ground_state": {"method": "r²SCAN", "program": "dft", "energy_above_hull_meV_per_atom": 24, "magnetic_order": "none"}, "notes_on_the_results": {"notes": ["The free electrons' plasma energy is 7.45 eV (7.7 across c and 7.0 along c). With the transitions between bands, the lowest plasmon lies at 8.92 eV, where the mean ε₁ rises through zero and ε₂, with the free electrons' part, is 1.3.", "Up to 8 eV, the mean ε₂ of the transitions between bands has a local peak of 16 at 2.2 eV. It is already over 1 at 0.3 eV, the lowest energy that is looked at, so no onset is given. A clear window, in which it stays under 1 just above the plasmon, is looked for only where the plasmon lies under 5 eV.", "At 633 nm, depending on the polarisation, it reflects 65% across c and 70% along c, a contrast of 5 points.", "The absorption of a small sphere of it in water has no strong, clear peak between 0.5 and 5 eV, but rises to 159 μm² per μm³ by 5 eV. The sphere's plasmon needs ε₁ near −3.5 and a small ε₂."]}, "run_times": {"this_property": ["r²SCAN single point with independent-particle optics (10 atoms, 392 k-points, 132 bands, k·p interpolation between the k-points): 2.3 min on 4 vCPUs (AMD EPYC)."]}}